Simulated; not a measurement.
{"material": "amorphous Si₅₀N₃₃C₁₇ at 2.938 g/cm³", "family": "covalent amorphous films", "design": {"base": "Si", "second": "N", "second_percent": 33, "third": "C", "third_percent": 17, "fourth": null, "fourth_percent": 0, "packing": 105}, "nominal_atomic_percent": {"C": 17.0, "N": 33.0, "Si": 50.0}, "method": "One cell of this glass, which learned potentials quenched from the melt and DFT then relaxed. One cell's values scatter about the glass's. Springs hindered gas molecules from forming while it was hot, and where there is Si they also hinder any O from bonding to C or H. The density is an input. So fast a quench leaves far more dangling bonds than a real film has, and the composition may really crystallise or unmix. VASP then calculated the cells in r²SCAN+rVV10 at one k-point, without spin. A cell counts as relaxed if no force is over 0.15 eV/Å. A learned potential proposes how the ions follow a strain or a field, and directions in which it slides are pinned. That can leave one cell's modulus a fifth too high. The moduli are Voigt's averages, an upper bound. Neighbours are counted within 0.4 Å of the sum of their covalent radii but not across four-membered rings, and their means are over the atoms other than hydrogen. The mean bond length averages each kind of bond's median, and leaves out bonds to hydrogen. The formation energy is from the elements' crystals and molecules, whose runs had their own cutoff and k-meshes, with no correction. The electrons' responses are plain r²SCAN's. The spectrum is of independent electrons on a finer mesh, with the empty bands raised by HSE06's shift. The index is at 633 nm, from ε∞ in a finite field, with that spectrum's dispersion. A defect's absorption can pull a cell's index below √ε∞.", "check_against_measurements": {"summary": "Against measurements on deposited films, at their measured densities, this method's mean error, and its root-mean-square error in a change, were: Young's modulus 15% high and 31% (9 cases, and 4 with no value); index 31% high and 76% (10 cases, and 7 with no value); dielectric constant κ 4% low and 23% (13 cases, and 1 with no value). Over amorphous materials of all sorts, they were 1% high and 2% for 50 bond lengths, and 1% high and 13% for 53 coordination numbers. The index did no better than predicting no change. No formation energy or thermal conductivity was compared.", "properties": {"Young's modulus": {"bar": "missed, with an error in a change of 31%, against a bar of 22% and 143% for predicting no change", "least_change_taken_as_resolved": "37%"}, "dielectric constant κ": {"bar": "missed, with an error in a change of 23%, against a bar of 15% and 40% for predicting no change", "least_change_taken_as_resolved": "27%"}, "mean bond length": {"bar": "missed, with an error in a change of 2.7% among films, against a bar of 2% and 22% for predicting no change", "least_change_taken_as_resolved": "4%"}, "mean coordination number": {"bar": "missed, with an error in a change of 13% (15% among films), against a bar of 10% and 69% for predicting no change", "least_change_taken_as_resolved": "17%"}}, "failed": {"refractive index": "an error in a change of 76%, against a bar of 3.5% and 18% for predicting no change"}}, "atoms_in_the_cell": {"C": 17, "N": 34, "Si": 51}, "density_g_per_cm3": 2.938, "youngs_modulus_gpa": 273.496, "mean_coordination": 3.667, "mean_bond_length_angstrom": 1.88, "formation_energy_ev_per_atom": -0.534, "pressure_gpa": -7.224, "bulk_modulus_gpa": 150.377, "shear_modulus_gpa": 114.254, "hse06_gap_between_levels_at_gamma_ev": 0.547, "failures": ["It gave no response to a field. Its ε∞ was very uneven or far too large, as a level in the gap can make it, and is left out."], "structure_from_the_learned_potential": {"cubic_cell_side_angstrom": 10.609, "positions_angstrom": {"C": [[1.162, 8.893, 9.742], [4.456, 3.42, 3.451], [8.413, 1.615, 10.085], [3.693, 1.865, 0.737], [5.049, 0.442, 3.244], [2.648, 4.179, 9.134], [2.74, 8.962, 3.926], [0.119, 5.893, 10.405], [1.842, 3.986, 1.56], [4.585, 4.718, 0.662], [7.847, 0.376, 2.102], [9.987, 7.513, 7.565], [1.262, 7.627, 1.98], [3.611, 9.478, 1.023], [1.301, 3.27, 4.386], [3.215, 1.565, 5.679], [7.548, 9.9, 7.885]], "N": [[7.416, 3.059, 4.046], [4.997, 9.814, 5.772], [8.583, 7.08, 1.613], [10.331, 5.451, 3.014], [8.246, 6.609, 4.527], [10.113, 9.627, 3.199], [0.441, 7.552, 4.788], [10.27, 9.794, 5.964], [2.172, 8.907, 6.83], [4.179, 7.289, 6.021], [3.093, 0.33, 8.896], [6.671, 5.29, 2.508], [2.131, 0.997, 2.838], [9.726, 2.812, 2.115], [6.746, 7.67, 6.85], [6.361, 2.624, 1.319], [7.313, 5.144, 10.363], [6.318, 8.294, 2.752], [5.8, 1.354, 7.828], [2.917, 6.74, 10.523], [0.662, 1.377, 0.29], [10.331, 5.26, 5.882], [7.921, 5.357, 7.278], [4.75, 6.036, 8.448], [4.578, 8.897, 8.403], [5.904, 5.384, 5.113], [8.52, 7.643, 9.611], [3.463, 4.613, 6.104], [5.784, 0.225, 10.292], [3.404, 5.871, 3.593], [9.21, 1.291, 4.545], [9.65, 1.369, 7.351], [5.801, 7.333, 0.261], [7.583, 9.705, 4.717]], "Si": [[3.181, 3.302, 4.966], [4.862, 0.853, 5.126], [2.208, 8.246, 0.511], [6.365, 4.387, 1.031], [6.694, 9.426, 6.148], [3.529, 4.583, 2.335], [0.274, 3.637, 5.921], [2.402, 1.288, 7.529], [7.434, 6.821, 2.938], [1.613, 1.42, 4.528], [4.927, 2.064, 2.245], [6.667, 9.958, 3.2], [0.414, 0.644, 6.535], [8.458, 2.056, 3.167], [9.633, 5.658, 7.384], [0.494, 8.361, 6.327], [0.908, 8.589, 3.486], [9.985, 6.21, 4.523], [1.964, 1.991, 1.34], [5.028, 7.461, 7.534], [2.756, 9.287, 8.44], [3.09, 7.377, 2.848], [5.625, 3.019, 8.354], [1.289, 3.272, 8.15], [4.029, 0.301, 10.477], [4.959, 8.121, 1.603], [0.086, 10.408, 10.217], [7.544, 6.848, 0.161], [9.393, 10.012, 1.686], [4.218, 5.832, 5.147], [8.925, 0.55, 8.689], [9.271, 10.206, 4.63], [1.897, 5.256, 10.505], [6.508, 2.059, 6.3], [10.323, 6.47, 1.592], [7.208, 6.163, 5.895], [10.023, 4.315, 9.411], [3.51, 8.818, 5.615], [3.344, 10.302, 2.753], [9.81, 2.422, 0.358], [7.052, 1.185, 0.537], [4.564, 6.255, 10.217], [5.886, 10.399, 8.615], [4.015, 3.304, 10.187], [10.365, 7.496, 9.397], [6.225, 4.211, 3.839], [0.437, 3.891, 2.8], [8.21, 8.187, 8.01], [3.922, 4.583, 7.792], [8.874, 2.253, 6.009], [7.611, 4.361, 8.767]]}}, "structure_relaxed_by_dft": {"cubic_cell_side_angstrom": 10.609, "positions_angstrom": {"C": [[1.19, 8.907, 9.729], [4.456, 3.423, 3.46], [8.436, 1.584, 10.097], [3.702, 1.876, 0.742], [5.048, 0.444, 3.249], [2.644, 4.194, 9.133], [2.744, 8.964, 3.923], [0.12, 5.898, 10.407], [1.846, 3.987, 1.557], [4.577, 4.722, 0.685], [7.819, 0.373, 2.113], [9.983, 7.534, 7.572], [1.243, 7.639, 1.981], [3.615, 9.485, 1.029], [1.301, 3.276, 4.374], [3.213, 1.563, 5.677], [7.54, 9.898, 7.883]], "N": [[7.418, 3.056, 4.052], [5.001, 9.809, 5.777], [8.573, 7.07, 1.619], [10.331, 5.454, 3.009], [8.243, 6.598, 4.531], [10.095, 9.634, 3.192], [0.425, 7.561, 4.778], [10.282, 9.798, 5.952], [2.168, 8.87, 6.831], [4.196, 7.291, 6.02], [3.112, 0.33, 8.892], [6.669, 5.281, 2.514], [2.113, 0.992, 2.837], [9.731, 2.793, 2.131], [6.754, 7.663, 6.852], [6.356, 2.628, 1.322], [7.295, 5.153, 10.366], [6.294, 8.285, 2.767], [5.795, 1.347, 7.815], [2.916, 6.732, 10.54], [0.679, 1.384, 0.271], [10.366, 5.272, 5.88], [7.937, 5.34, 7.271], [4.758, 6.019, 8.453], [4.575, 8.896, 8.394], [5.899, 5.379, 5.117], [8.524, 7.657, 9.626], [3.439, 4.622, 6.095], [5.784, 0.227, 10.286], [3.425, 5.89, 3.577], [9.209, 1.285, 4.538], [9.655, 1.377, 7.327], [5.793, 7.334, 0.265], [7.574, 9.7, 4.728]], "Si": [[3.167, 3.309, 4.954], [4.86, 0.845, 5.125], [2.213, 8.248, 0.513], [6.359, 4.388, 1.032], [6.686, 9.41, 6.159], [3.534, 4.581, 2.329], [0.277, 3.639, 5.908], [2.434, 1.312, 7.543], [7.426, 6.809, 2.944], [1.606, 1.429, 4.52], [4.93, 2.065, 2.253], [6.655, 9.958, 3.209], [0.431, 0.633, 6.543], [8.459, 2.049, 3.163], [9.651, 5.672, 7.381], [0.495, 8.351, 6.323], [0.895, 8.609, 3.486], [9.986, 6.211, 4.518], [1.972, 1.999, 1.332], [5.033, 7.448, 7.544], [2.747, 9.29, 8.434], [3.059, 7.391, 2.847], [5.612, 2.996, 8.367], [1.279, 3.26, 8.169], [4.033, 0.313, 10.485], [4.958, 8.138, 1.591], [0.083, 10.429, 10.182], [7.537, 6.852, 0.166], [9.384, 10.06, 1.679], [4.218, 5.838, 5.148], [8.908, 0.561, 8.66], [9.255, 10.203, 4.632], [1.895, 5.251, 10.525], [6.513, 2.034, 6.288], [10.312, 6.471, 1.587], [7.215, 6.147, 5.898], [10.027, 4.308, 9.42], [3.512, 8.814, 5.619], [3.349, 10.312, 2.755], [9.815, 2.443, 0.36], [7.053, 1.188, 0.533], [4.562, 6.242, 10.223], [5.866, 10.387, 8.615], [4.031, 3.316, 10.196], [10.373, 7.505, 9.406], [6.221, 4.208, 3.838], [0.435, 3.888, 2.799], [8.216, 8.197, 8.02], [3.937, 4.549, 7.783], [8.888, 2.262, 5.984], [7.664, 4.332, 8.798]]}}, "run_times": ["melt and quenches on learned NEPs in LAMMPS, and an anneal on PET-MAD-S 1.6, 6 runs (98 to 102 atoms): 3,416 to 3,981 s each on 4 vCPUs (AMD EPYC, Intel Xeon).", "r²SCAN+rVV10 relaxation in VASP, 6 runs (98 to 102 atoms): 373 to 802 s each on 16 vCPUs (AMD EPYC, Intel Xeon).", "r²SCAN response to a field in VASP, with no result: 51 s on 16 vCPUs (Intel Xeon).", "r²SCAN+rVV10 elastic constants in VASP, 6 runs (98 to 102 atoms): 651 to 1,404 s each on 16 vCPUs (AMD EPYC, Intel Xeon).", "HSE06 levels in VASP, 4 runs (98 to 102 atoms): 91 to 113 s each on 16 vCPUs (AMD EPYC).", "r²SCAN optical spectrum in VASP, 4 runs (98 to 102 atoms): 395 to 549 s each on 16 vCPUs (AMD EPYC, Intel Xeon).", "r²SCAN response to a field in VASP, 3 runs (98 to 102 atoms): 1,092 to 1,552 s each on 16 vCPUs (AMD EPYC).", "r²SCAN+rVV10 force constants in VASP, 3 runs (98 to 102 atoms): 563 to 725 s each on 16 vCPUs (AMD EPYC, Intel Xeon)."]}